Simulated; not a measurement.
{"material": "amorphous In₇₁W₁₆Mg₁₃ oxide", "nominal_atomic_percent": {"In": 26.54, "Mg": 4.86, "O": 62.62, "W": 5.98}, "how_its_cells_were_made": "The learned potential PET-MAD-S 1.6 cooled 6 melts of about 100 atoms (starting temperature 3000 to 3500 K) at 67 to 230 K/ps, with its pressure corrected to DFT's, to 45% of their starting temperature, and then to 300 K in a few ps. VASP, in r²SCAN+rVV10 without spin, then relaxed each glass's atoms and volume at 0 K. Springs kept the hot anions from pairing. So fast a quench leaves more disorder than a real glass has, and the composition may really crystallise or unmix.", "cell": "Number 2 of 6. One cell's values scatter about the glass's.", "atoms_in_the_cell": {"In": 26, "Mg": 5, "O": 62, "W": 6}, "structure": {"method": "A learned potential's quench, last relaxed in r²SCAN+rVV10 by our DFT code.", "cubic_cell_side_angstrom": 10.91, "positions_angstrom": {"In": [[2.25, 2.43, 0.33], [7.52, 10.56, 1.8], [8.34, 3.73, 5.46], [2.93, 5.22, 2.94], [8.35, 9.34, 7.25], [5.02, 9.39, 7.57], [6.71, 3.83, 9.83], [10.8, 10.62, 1.18], [3.9, 5.26, 10.62], [6.0, 7.96, 10.23], [4.97, 0.35, 10.23], [8.78, 1.1, 9.88], [3.1, 6.59, 5.78], [9.42, 6.43, 6.52], [6.55, 1.45, 7.64], [1.79, 8.49, 3.14], [2.66, 8.34, 10.74], [5.17, 3.46, 5.38], [9.78, 2.85, 1.86], [0.7, 8.86, 6.2], [5.2, 7.87, 2.46], [8.97, 8.53, 3.65], [3.5, 3.37, 7.83], [0.67, 3.65, 5.57], [2.69, 0.56, 5.42], [5.99, 6.1, 7.43]], "Mg": [[6.61, 0.43, 4.66], [0.98, 5.46, 0.54], [0.63, 7.1, 8.8], [10.81, 5.98, 3.42], [6.35, 8.43, 5.18]], "O": [[9.1, 6.7, 2.57], [1.84, 5.08, 4.67], [10.91, 7.9, 4.35], [3.56, 2.36, 6.05], [8.17, 4.86, 0.12], [10.06, 8.13, 7.58], [6.68, 4.57, 4.45], [5.52, 4.11, 0.8], [1.27, 9.03, 9.25], [2.58, 4.35, 1.15], [0.83, 1.59, 5.23], [4.77, 0.47, 8.13], [6.87, 2.12, 5.65], [4.9, 7.69, 6.33], [7.83, 7.53, 0.21], [4.27, 5.04, 6.59], [3.77, 7.01, 3.76], [2.78, 1.29, 3.25], [3.91, 9.61, 2.36], [9.63, 2.41, 4.04], [4.6, 3.85, 3.29], [10.42, 4.77, 1.73], [9.23, 9.38, 1.79], [4.63, 0.19, 4.58], [5.65, 5.82, 9.49], [6.75, 8.16, 8.26], [6.47, 6.13, 2.3], [5.79, 3.41, 7.92], [4.39, 7.23, 0.67], [6.06, 0.93, 2.7], [10.44, 6.72, 10.72], [0.17, 10.67, 3.41], [6.56, 10.09, 6.22], [0.65, 3.77, 10.12], [6.66, 1.71, 9.97], [7.78, 5.25, 6.96], [8.16, 0.26, 8.14], [1.52, 9.33, 1.25], [9.99, 5.09, 5.01], [7.71, 3.41, 2.34], [9.89, 3.09, 6.8], [1.71, 10.64, 7.23], [8.88, 1.12, 1.05], [1.43, 3.73, 7.53], [6.22, 9.88, 0.33], [0.25, 1.59, 8.62], [3.59, 3.3, 9.83], [4.27, 9.1, 9.54], [10.38, 5.41, 8.27], [2.17, 6.41, 10.06], [8.2, 7.92, 5.53], [0.58, 1.71, 1.27], [1.45, 6.61, 2.24], [6.71, 8.95, 3.33], [2.29, 9.43, 4.93], [1.64, 7.19, 7.02], [2.39, 0.57, 9.95], [4.01, 1.21, 0.97], [8.48, 0.02, 4.01], [10.36, 10.58, 9.99], [10.07, 10.48, 6.05], [8.97, 3.11, 9.27]], "W": [[10.17, 0.67, 4.59], [10.64, 3.63, 8.56], [8.99, 6.32, 0.78], [6.25, 4.38, 2.48], [1.06, 10.88, 8.94], [4.24, 0.44, 2.71]]}}, "density": {"method": "The volume that VASP's r²SCAN+rVV10 gave after the learned potential's quench.", "known_error": "It was 4% from the measured density (root mean square) in 45 oxide glasses and dense films.", "g_per_cm3": 6.65}, "thermal_conductivity": {"method": "Calculated by the harmonic theory of Allen and Feldman, in r²SCAN+rVV10 without spin, by our plane-wave PAW DFT code. That relaxed the cell's atoms again at its volume, to 0.003 eV/Å, and found its force constants by perturbation theory, at 500 eV and Γ. They were interpolated to 4×4×4 wavevectors, with the long-ranged forces of the Born charges. A mode's diffusivity sums its couplings to the others by the heat flux, and we gave that sum's delta function a Gaussian's standard deviation of 1.1 meV, which is four spacings of the lower half of the modes. The modes have Bose–Einstein statistics, and the structure is frozen at every temperature. Anharmonicity, the long free paths of sound waves, any electrons' heat and a film's interfaces are left out.", "known_error": "It usually reads low, and it failed its check on films. For about 55 bulk oxide glasses at room temperature, it gave a median 0.8 of the measured value, and 0.65 to 1.1 for eight in ten. About a quarter of those were measured as diffusivities, which we multiplied by our own heat capacities. For 19 oxide and nitride films the median was 0.8 too, but that range was 0.5 to 1.6, and it predicted the changes between one laboratory's films no better than assuming none. In–Zn and In–Ga–Zn oxides read 0.45 to 0.75, and no oxide of Hf or Zr could be checked. Other temperatures are nearly unchecked, and the cold values can be much lower still, as Si₃N₄'s was at 100 K.", "cautions": ["Some of these results are doubtful; see the notes after them."], "at_300_k_w_per_m_k": 0.702, "along_x_y_and_z_at_300_k_w_per_m_k": [0.691, 0.702, 0.713], "by_temperature_w_per_m_k": {"100 K": 0.392, "150 K": 0.515, "200 K": 0.601, "250 K": 0.66, "300 K": 0.702, "400 K": 0.753, "500 K": 0.78, "600 K": 0.797}, "notes_on_the_results": {"cautions": ["In this cell, the Bragg reflections are near or over our limit for a glass, so there may be some crystalline order."]}}, "dielectric_response": {"method": "Perturbation theory in r²SCAN+rVV10 by our DFT code, on a shifted 2×2×2 mesh, with the ions' part from the harmonic modes at Γ. One soft mode can dominate that part in a cell.", "known_error": "These weren't themselves checked against measurements. In 356 oxide cells both constants were a median 2% above those of a method in VASP, whose static constant erred by about 25% against measured oxides. That one was 1.6 to 1.8 times too high for five of nine films with much La or Zr, and only 0.4 to 0.6 of the four highest measured constants, those of Nb₂O₅, SrTa₂O₆, LaLuO₃ and a bismuth borate.", "electronic_dielectric_constant": 4.23, "static_dielectric_constant": 16.2, "mean_born_charges_e": {"In": 3.34, "Mg": 2.19, "O": -2.13, "W": 5.69}}, "notes_on_the_results": {"remarks": ["2 of the 6 melts showed Bragg peaks at first, and ended amorphous only when cooled again, faster."]}, "run_times": ["r²SCAN+rVV10 relaxation, perturbation theory with a field and Allen–Feldman sums in our DFT code (99 atoms): 708 s on 16 vCPUs (AMD EPYC)."]}